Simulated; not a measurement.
{"formula": "Ta2VSe6", "space_group": "C2/m", "property": "Bader charges", "method": {"name": "r²SCAN+rVV10, with Bader's analysis of the density", "program": "our DFT code", "known_error": "In our tests on over 100 crystals, our DFT code's and VASP's mean charges of an element differed by 0.01 e in the median, and by about 0.3 e at most, in perchlorates, where our DFT code's match a calculation with all the electrons."}, "notes": ["A Bader charge is not an oxidation state: in a salt it's usually smaller, and in an alloy it also counts how the atoms share the space.", "Our own script averages the atoms' charges, and gives any maximum of the density on a bond between two like atoms of a non-metal or metalloid to those atoms.", "Electrons between the atoms, as in an electride, count as an atom's unless the density has a maximum there.", "The values leave out spin–orbit coupling.", "The remaining notes are on the crystal's structure and ground state.", "Without a U, r²SCAN+rVV10 can turn an insulating sulfide or selenide with moments into a metal, as r²SCAN did GaV₄S₈ in our tests, though most such metals had no gap in HSE06 either.", "r²SCAN+rVV10 can give a metal moments that are too large, or that the real one lacks, and can choose the wrong order."], "caution": "The crystal's structure or ground state is in some doubt; see the notes after the results.", "values": {"mean_charges_e": {"Ta": 1.86, "V": 1.29, "Se": -0.83}, "mean_basin_volumes_Å3": {"Ta": 13.2, "V": 10.6, "Se": 28.2}}, "structure": {"cell": {"a": 16.34, "b": 3.529, "c": 7.545, "beta": 108.63}, "sites": [["Ta", "4i", 0.3499, 0, 0.6862], ["V", "2a", 0, 0, 0], ["Se", "4i", 0.1649, 0, 0.0792], ["Se", "4i", 0.1719, 0, 0.577], ["Se", "4i", 0.5059, 0, 0.7521]], "relaxed_in": "r²SCAN+rVV10", "starting_structure": "a calculated one from the Alexandria database"}, "ground_state": {"method": "r²SCAN+rVV10", "program": "our DFT code", "energy_above_hull_meV_per_atom": 0, "magnetic_order": "antiferromagnetic"}, "notes_on_the_results": {"notes": ["The remaining notes are on the crystal's structure and ground state.", "In its magnetic order, a distortion strains the crystal by up to 0.3% and shifts atoms by up to 0.07 Å, which is averaged out in the structure that is given."]}, "run_times": {"this_property": ["Our DFT code, r²SCAN+rVV10 single point with Bader charges (18 atoms, 320 k-points, spin-polarised): 2.5 min on 16 vCPUs (AMD EPYC)."]}}